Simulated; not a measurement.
{"formula": "Ba2SrCr2O8", "space_group": "P1", "property": "phonon spectrum", "method": {"name": "harmonic phonons by finite displacements in r²SCAN+U", "program": "Our DFT code for the forces and phonopy 4.13 for the interpolation, with our own scripts for the force constants and sums", "known_error": "In our tests of r²SCAN, 11 of 136 crystals with a measured structure had an imaginary mode, and in 7 crystals whose lowest mode was at 20i to 73i cm⁻¹, VASP's lay within 9 cm⁻¹ of it."}, "notes": ["The force constants are from frozen waves at 8 distinct wavevectors, on a superlattice that is at least 11 Å across.", "The LO–TO splitting is from Born charges and ε∞ found by perturbation theory in our DFT code with PBEsol+U, on the crystal as relaxed in PBEsol+U, with a U of 2.8 eV on Cr, so the longitudinal modes and the highest frequency are less sure than the rest.", "The optical frequencies at Γ are without the shift of the longitudinal modes.", "The zone's boundary is listed only where a wave doubles the cell.", "The dispersion's lines are in the reciprocal axes of the conventional cell, and run from Γ up to the wave that doubles the primitive cell. A point with * is interpolated, which is least sure for the lowest branches, and can make a real mode imaginary. At ζ = 0 the longitudinal modes have their shift for that direction.", "A negative frequency is an imaginary one.", "Wavevectors q are in the reciprocal axes of the conventional cell.", "The remaining notes are on the crystal's structure and ground state.", "r²SCAN+U can choose the wrong magnetic order, or give one to a crystal that really has none.", "With a U, an order of the d orbitals can distort a crystal far more than it really does."], "caution": "Some of these results are doubtful; see the notes after them.", "structure": {"cell": {"a": 5.683, "b": 5.692, "c": 7.711, "alpha": 68.42, "beta": 68.71, "gamma": 60.28}, "sites": [["Ba", "1a", 0, 0, 0], ["Ba", "1a", 0.2246, 0.197, 0.3861], ["Sr", "1a", 0.409, 0.4112, 0.7709], ["Cr", "1a", 0.6116, 0.6117, 0.164], ["Cr", "1a", 0.7955, 0.7971, 0.6108], ["O", "1a", 0.4494, 0.9774, 0.6959], ["O", "1a", 0.4743, 0.4846, 0.0744], ["O", "1a", 0.4918, 0.9637, 0.076], ["O", "1a", 0.5023, 0.5382, 0.4042], ["O", "1a", 0.8427, 0.8922, 0.3717], ["O", "1a", 0.8859, 0.4478, 0.6887], ["O", "1a", 0.9622, 0.4737, 0.0801], ["O", "1a", 0.9832, 0.8762, 0.6916]], "relaxed_in": "r²SCAN+U (U = 1 eV on Cr)", "starting_structure": "a calculated one, made by putting other elements into a structure from the Materials Project or the Crystallography Open Database and relaxing it with the learned potential PET-OMat"}, "values": {"has_imaginary_modes": true, "most_imaginary_frequency_cm-1": -24, "most_imaginary_at": "q = (1/2, 1/2, 0)", "highest_frequency_cm-1": 916, "optical_frequencies_at_gamma_cm-1": [41, 69, 106, 109, 114, 115, 120, 133, 135, 138, 141, 154, 159, 163, 175, 182, 188, 197, 236, 270, 313, 326, 332, 345, 359, 368, 392, 419, 722, 740, 772, 773, 804, 838, 844, 861], "highest_longitudinal_frequency_at_gamma_cm-1": 906, "frequencies_at_zone_boundary_cm-1": {"q = (1/2, 1/2, 0)": [-24, 60, 67, 68, 74, 93, 103, 110, 118, 128, 135, 144, 147, 151, 159, 174, 177, 189, 200, 211, 220, 241, 274, 309, 330, 336, 349, 362, 365, 395, 405, 717, 765, 778, 796, 807, 828, 862, 879], "q = (0, 1/2, 1/2)": [19, 61, 62, 67, 79, 92, 104, 109, 118, 127, 139, 142, 147, 150, 169, 177, 180, 195, 199, 214, 216, 257, 287, 304, 331, 337, 354, 357, 371, 376, 405, 727, 746, 788, 813, 820, 830, 853, 868], "q = (1/2, 0, 1/2)": [20, 59, 65, 68, 78, 95, 101, 107, 110, 124, 138, 145, 148, 149, 164, 172, 180, 189, 203, 210, 222, 243, 262, 312, 334, 337, 349, 352, 371, 394, 407, 736, 765, 771, 784, 798, 826, 846, 898], "q = (1/2, 1/2, 1/2)": [27, 60, 65, 71, 84, 85, 100, 101, 112, 124, 132, 142, 146, 155, 161, 179, 183, 191, 194, 208, 219, 244, 265, 310, 328, 335, 341, 362, 382, 394, 407, 718, 762, 770, 788, 814, 828, 851, 887], "q = (0, 1/2, 0)": [30, 57, 64, 75, 85, 87, 96, 107, 113, 129, 133, 145, 146, 160, 167, 182, 184, 190, 199, 204, 219, 259, 282, 318, 321, 335, 349, 350, 372, 395, 403, 727, 749, 787, 804, 813, 820, 842, 888], "q = (1/2, 0, 0)": [30, 57, 65, 73, 77, 87, 92, 109, 114, 120, 134, 143, 152, 158, 161, 176, 181, 184, 204, 212, 216, 240, 264, 312, 329, 331, 342, 363, 384, 398, 402, 739, 761, 767, 783, 794, 829, 853, 890], "q = (0, 0, 1/2)": [37, 55, 63, 66, 68, 74, 104, 114, 121, 125, 126, 135, 141, 145, 158, 159, 171, 181, 183, 186, 208, 244, 268, 329, 332, 342, 359, 364, 366, 403, 408, 726, 740, 780, 790, 807, 829, 851, 916]}, "dispersion_cm-1": {"(ζ, 0, 0)": {"ζ = 0": [0, 0, 0, 42, 74, 106, 109, 115, 120, 132, 134, 137, 140, 144, 155, 162, 165, 180, 188, 197, 215, 239, 270, 313, 327, 342, 345, 359, 368, 393, 419, 727, 748, 773, 794, 810, 839, 855, 874], "ζ = 1/4*": [32, 44, 48, 61, 76, 93, 98, 110, 120, 125, 132, 139, 145, 155, 161, 167, 175, 184, 193, 204, 212, 240, 268, 314, 327, 338, 345, 362, 371, 395, 412, 735, 749, 772, 789, 804, 831, 854, 884], "ζ = 1/2": [30, 57, 65, 73, 77, 87, 92, 109, 114, 120, 134, 143, 152, 158, 161, 176, 181, 184, 204, 212, 216, 240, 264, 312, 329, 331, 342, 363, 384, 398, 402, 739, 761, 767, 783, 794, 829, 853, 890]}, "(0, ζ, 0)": {"ζ = 0": [0, 0, 0, 57, 70, 106, 112, 115, 117, 132, 133, 138, 139, 141, 157, 161, 173, 181, 188, 193, 207, 247, 270, 320, 326, 333, 347, 360, 368, 393, 419, 732, 747, 772, 797, 812, 843, 845, 879], "ζ = 1/4*": [33, 46, 60, 64, 71, 93, 99, 108, 119, 128, 132, 142, 143, 157, 159, 172, 182, 187, 192, 196, 210, 257, 273, 319, 325, 334, 348, 355, 370, 393, 412, 730, 747, 784, 799, 807, 834, 844, 884], "ζ = 1/2": [30, 57, 64, 75, 85, 87, 96, 107, 113, 129, 133, 145, 146, 160, 167, 182, 184, 190, 199, 204, 219, 259, 282, 318, 321, 335, 349, 350, 372, 395, 403, 727, 749, 787, 804, 813, 820, 842, 888]}, "(0, 0, ζ)": {"ζ = 0": [0, 0, 0, 41, 69, 107, 110, 114, 115, 120, 133, 135, 139, 141, 159, 163, 175, 179, 182, 193, 216, 236, 270, 319, 328, 345, 354, 359, 368, 395, 419, 727, 741, 773, 785, 804, 843, 849, 906], "ζ = 1/4*": [30, 32, 43, 64, 67, 94, 96, 110, 120, 124, 132, 138, 139, 143, 158, 161, 173, 181, 182, 190, 212, 240, 270, 323, 330, 344, 357, 360, 367, 397, 416, 726, 740, 776, 787, 805, 837, 850, 911], "ζ = 1/2": [37, 55, 63, 66, 68, 74, 104, 114, 121, 125, 126, 135, 141, 145, 158, 159, 171, 181, 183, 186, 208, 244, 268, 329, 332, 342, 359, 364, 366, 403, 408, 726, 740, 780, 790, 807, 829, 851, 916]}}, "density_of_states": {"bin_width_cm-1": 50, "percent_of_modes": [3, 13, 17, 15, 7, 3, 9, 8, 3, 0, 0, 0, 0, 0, 4, 6, 7, 4, 0], "percent_imaginary": "<0.1"}, "mean_frequency_cm-1": null, "zero_point_energy_meV_per_atom": null, "vibrational_entropy_J_per_K_mol_atoms": null, "isochoric_heat_capacity_J_per_K_mol_atoms": null}, "ground_state": {"method": "r²SCAN+U", "program": "our DFT code", "energy_above_hull_meV_per_atom": 7, "magnetic_order": "ferromagnetic"}, "notes_on_the_results": {"notes": ["There are imaginary modes at 1 of the 8 wavevectors that were calculated. The lowest calculated mode is 24i cm⁻¹ at q = (1/2, 1/2, 0). It has 36% of its kinetic energy on O, 29% on Ba and 25% on Sr. O moves furthest. So the crystal would probably distort at 0 K, unless zero-point motion prevents it. Heat can make such a structure stable, which harmonic phonons can't show.", "The sums over the modes don't count as values, since they need every mode to be real. With every imaginary mode taken as a real one of the same size, the sums over the zone give a mean frequency of 321 cm⁻¹, a zero-point energy of 59.7 meV per atom, and at 298 K an entropy of 25.9 and a heat capacity of 19.7 J/(K·mol of atoms). The lowest gap in the spectrum runs from 222 to 234 cm⁻¹.", "The forces are those of its calculated ferromagnetic order at 0 K.", "Its d or f orbitals are ordered, and how its modes split depends on which of their states the search found.", "The remaining notes are on the crystal's structure and ground state.", "The crystal's relaxation began in space group R3m with 13 atoms in the primitive cell, and didn't keep that symmetry.", "In our tests on oxides of tetravalent or pentavalent Cr, so narrow a gap in r²SCAN with a U was typically a quarter of HSE06's. So it may be several times too narrow, though the only one that we could set against measurement was too wide."]}, "run_times": {"this_property": ["Our DFT code, r²SCAN+U single point, 352 runs (spin-polarised): from 41 s (13 atoms, 384 k-points) to 6.6 min (26 atoms, 192 k-points) on 16 vCPUs, summing to 13 h.", "Our DFT code, PBEsol+U single point, 4 runs (13 atoms, spin-polarised): from 10 s (32 k-points, light settings) to 26 s (48 k-points) on 4 vCPUs (AMD EPYC), summing to 78 s.", "Our DFT code, PBEsol+U single point, 2 runs (13 atoms, spin-polarised): 32 s (245 k-points) and 33 s (256 k-points) on 16 vCPUs (AMD EPYC).", "Our DFT code, PBEsol+U search for the lowest filling of the orbitals, 2 runs (13 atoms, 18 k-points, spin-polarised, light settings): 10 s to 4.8 min each on 4 vCPUs (AMD EPYC).", "Our DFT code, PBEsol+U relaxation (13 atoms, 100 k-points, spin-polarised, 8 steps): 40 s on 16 vCPUs (AMD EPYC).", "Our DFT code, PBEsol+U single point with band energies, 2 runs (13 atoms, 245 k-points, spin-polarised): 32 s (bands at 52 k-points) and 48 s (bands at 383 k-points) on 16 vCPUs (AMD EPYC).", "Our DFT code, PBEsol+U DFPT permittivity and Born charges with their ground state (13 atoms, 245 k-points, further k-points of its own for the field's response, spin-polarised): 4.0 min on 16 vCPUs (AMD EPYC).", "phonopy, phonon spectrum and thermal properties from given force constants (13 atoms): 17 s on 4 vCPUs (Intel Xeon).", "phonopy, phonon density of states from given force constants (13 atoms): 8 s on 4 vCPUs (Intel Xeon).", "phonopy, phonon dispersion from given force constants (13 atoms): 2 s on 4 vCPUs (Intel Xeon).", "Together these used 217 vCPU-hours."]}}